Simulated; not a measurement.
{"formula": "Ba2TiGe2O8", "space_group": "P4bm", "property": "the electronic and static permittivities, Born charges and optical vibrations at Γ", "method": {"name": "the dielectric response, starting from the crystal as relaxed in PBE+D3", "program": "our DFT code", "run_in": "PBE+D3", "as_run": ["Our DFT code calculated the response to a field and the vibrations at Γ by perturbation theory in PBE+D3, for the relaxed crystal."], "by_quantity": ["birefringence: PBE+D3, of the electrons alone, at long wavelengths; in size", "refractive index: PBE+D3, of the electrons alone, at long wavelengths"], "in_general": "Perturbation theory gives the electronic permittivity and, except in most magnets, the Born charges. Where it can't take the ground state's functional, another stands in. Harmonic vibrations give the ions' part. Against measurements, r²SCAN's electronic permittivity was typically 5% off (HSE06's 2%), at worst 31% high or 66% low, and the top frequency 3%. Across 120 crystals, r²SCAN's static permittivity was typically 4% off below 20, and 21% above. Our DFT code gives the electrons' response and force constants. A repeat uses VASP. Our own scripts take slopes where runs give only forces or Berry phases, impose symmetry and sum rules, find the modes, and apply Gonze and Lee's formulas."}, "notes": ["Our DFT code calculated the response to a field and the vibrations at Γ by perturbation theory in PBE+D3, for the relaxed crystal."], "caution": "Some of these results are doubtful; see the notes after them.", "structure": {"cell": {"a": 8.789, "c": 5.386}, "sites": [["Ba", "4c", 0.1719, 0.6719, 0], ["Ti", "2a", 0, 0, 0.4402], ["Ge", "4c", 0.3675, 0.8675, 0.4775], ["O", "2a", 0, 0, 0.7543], ["O", "2b", 0.5, 0, 0.3368], ["O", "4c", 0.3723, 0.8723, 0.7981], ["O", "8d", 0.0817, 0.1976, 0.3244]], "relaxed_in": "PBE+D3", "starting_structure": "a measured one from the Crystallography Open Database"}, "values": {"electronic_permittivity": 3.5, "static_permittivity": null, "refractive_index": 1.87, "birefringence": 0.044, "lowest_optical_vibration_at_Γ_in_cm⁻¹": 30, "highest_vibration_at_Γ_without_the_longitudinal_shift_in_cm⁻¹": 877, "highest_vibration_at_Γ_with_the_longitudinal_shift_in_cm⁻¹": 911}, "notes_on_the_results": {"notes": ["Electronic permittivity ε∞, with the ions held: 3.55 in the plane of a and b and 3.39 along c, with a mean of 3.50. Well below the gap and above the vibrations, the mean gives a refractive index of 1.870, and the birefringence is 0.044, with the lower index for a field along c.", "Born charges in e, as means over directions, with their range over an element's sites: Ba +2.77, Ti +3.94, Ge +3.18, O −2.16 to −1.49.", "The static permittivity is too unsure to count as a result. It rests on a polar vibration so soft, at 32 cm⁻¹, that a small error in the forces would change it by more than a fifth. As calculated, the static permittivity would be 32.9 in the plane of a and b and 9.05 along c, with a mean of 24.9. The polar vibrations' mean frequency, weighted by what each adds and taken over inverse squares, is only roughly 38 cm⁻¹.", "Optical vibrations at Γ, without the longitudinal shift, run from 30 to 877 cm⁻¹, and number 75. The lowest one's kinetic energy is 100% Ba, and the highest one's 80% O and 17% Ti. With the field that a long polar wave brings, the highest frequency in any direction is 911 cm⁻¹."], "on_the_method": {"caveats": ["The static permittivity is too unsure to count as a result. It rests on a polar vibration so soft, at 32 cm⁻¹, that a small error in the forces would change it by more than a fifth."]}}, "run_times": {"this_calculation": ["Our DFT code, PBE+D3 DFPT Γ-point phonons, permittivity and Born charges with their ground state (26 atoms, 24 k-points, 96-point k-mesh for the field's response in a reduced basis): 8.6 min on 16 vCPUs (Intel Xeon)."]}}